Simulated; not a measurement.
{"formula": "Pd2Al", "space_group": "Pnma", "property": "Bader charges", "method": {"name": "r²SCAN, with Bader's analysis of the density", "program": "our DFT code", "known_error": "In our tests on over 100 crystals, our DFT code's and VASP's mean charges of an element differed by 0.01 e in the median, and by about 0.3 e at most, in perchlorates, where our DFT code's match a calculation with all the electrons."}, "notes": ["Sites are numbered by element in the order of the structure's list, and are given only where an element's atoms differ by 0.05 e or more.", "A Bader charge is not an oxidation state: in a salt it's usually smaller, and in an alloy it also counts how the atoms share the space.", "Our own script averages the atoms' charges, and gives any maximum of the density on a bond between two like atoms of a non-metal or metalloid to those atoms.", "Electrons between the atoms, as in an electride, count as an atom's unless the density has a maximum there."], "caution": "The crystal's structure or ground state is in some doubt; see the notes after the results.", "values": {"mean_charges_e": {"Pd": -0.95, "Al": 1.91}, "charges_of_unlike_sites_e": {"Pd1": -0.87, "Pd2": -1.04}, "mean_basin_volumes_Å3": {"Pd": 18.4, "Al": 6.1}}, "structure": {"cell": {"a": 5.422, "b": 4.067, "c": 7.801}, "sites": [["Pd", "4c", 0.0425, 0.25, 0.2114], ["Pd", "4c", 0.1647, 0.25, 0.5667], ["Al", "4c", 0.1949, 0.25, 0.895]], "relaxed_in": "r²SCAN", "starting_structure": "a calculated one from the Materials Project"}, "ground_state": {"method": "r²SCAN", "program": "our DFT code", "energy_above_hull_meV_per_atom": 0, "magnetic_order": "none"}, "notes_on_the_results": {"notes": ["The remaining notes are on the crystal's structure and ground state.", "Learned potentials relaxed some other structures of this formula and put them higher, and DFT didn't calculate them, so one may still be lower."]}, "run_times": {"this_property": ["Our DFT code, r²SCAN single point with Bader charges (12 atoms, 504 k-points): 25 s on 4 vCPUs (AMD EPYC)."]}}